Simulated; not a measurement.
{"series": "Wet etching by HF, with no further water molecules: MH₂ with two M′H₃ groups, one of which leaves", "what_changes": "the elements M and M′", "about": "These values are gathered from the members' own records, and the series may have further members that aren't given here. A pair of members is compared in the methods that have both. The methods disagree on it if two put it in opposite orders, each by more than any stated margin, and it's otherwise too close to tell if one is within that margin. Signs are counted likewise. A percentage is null where the mean size is within the margin. Agreement between methods doesn't show that they're right.", "quantities": [{"quantity": "the free-energy barrier at 25 °C, in kJ/mol, as the largest rise from the separate reactants, their complex or an intermediate", "methods_and_checks": ["Each cluster is a free molecule, whose name gives the bond that breaks after a dash, or as atoms 1 and 2 of its SMILES, and one step's rate isn't a film's etch rate. The functionals' values are def2-TZVPD single points by PySCF 2.15.1, in SMD water unless another continuum is named, on B3LYP-D4's structures, which a learned potential proposed, and with B3LYP-D4's vibrations. Any CCSD(T) is Psi4 1.11's DLPNO, with MP2's correction to the basis limit and ωB97M-V's solvation. The separate reactants are the cluster alone, and the etchant with its waters, each at 1 mol/L but for water, which is pure. Every method's barrier is along the path whose top is the lowest found by ωB97M-V, though it may start from a minimum beside that path, and every method's highest free energy is on that same path, which needn't be the lowest by the other methods. These calculations missed their check against measurements. ωB97M-V's barriers are 13 kJ/mol (17%) off on average for molecules in water, and order 49 of 53 clearly different pairs rightly, but its differences are about as far off as the measured ones are large. Against films' etch rates it's 27 kJ/mol (30%) off for Si, Ge and their compounds, and 44 (54%) too low for metals' oxides. It orders only 24 of 35 clear pairs of films rightly, and wrongly makes nitride faster than silica in dilute HF, and Ge slower than Si in H₂O₂."], "members": [{"member": "SiH₂(SiH₃)–SiH₃", "note": "Direct.", "ωB97M-V": 187.7, "PBE0-D3(BJ)": 188.5, "r²SCAN-D4": 174.6, "LC-ωPBE-D3(BJ)": 191.7, "CCSD(T)": 202.4, "ωB97M-V in C-PCM": 191.1}, {"member": "SiH₂(GeH₃)–GeH₃", "note": "Direct.", "ωB97M-V": 187.9, "PBE0-D3(BJ)": 186.6, "r²SCAN-D4": 174.1, "LC-ωPBE-D3(BJ)": 190.0, "CCSD(T)": 202.6, "ωB97M-V in C-PCM": 199.8}, {"member": "GeH₂(SiH₃)–SiH₃", "note": "Direct.", "ωB97M-V": 195.7, "PBE0-D3(BJ)": 197.4, "r²SCAN-D4": 185.2, "LC-ωPBE-D3(BJ)": 200.2, "CCSD(T)": 210.1, "ωB97M-V in C-PCM": 205.4}, {"member": "GeH₂(GeH₃)–GeH₃", "note": "Direct.", "ωB97M-V": 193.7, "PBE0-D3(BJ)": 193.9, "r²SCAN-D4": 183.1, "LC-ωPBE-D3(BJ)": 195.8, "CCSD(T)": 208.9, "ωB97M-V in C-PCM": 213.7}], "agreement": {"margin": 4.0, "all methods": {"on_each_member's_sign": {"agree": 4, "disagree": 0}, "on_each_pair's_order": {"agree": 4, "disagree": 1, "too_close_to_tell": 1}}, "PBE0-D3(BJ) against ωB97M-V": {"on_each_member's_sign": {"agree": 4, "disagree": 0}, "on_each_pair's_order": {"agree": 4, "disagree": 0, "too_close_to_tell": 2}, "mean_difference": 0.35, "mean_absolute_difference_as_percent_of_the_mean_size": 0.5, "mean_absolute_difference_in_changes_between_members_as_percent_of_their_mean_size": 32.2}, "r²SCAN-D4 against ωB97M-V": {"on_each_member's_sign": {"agree": 4, "disagree": 0}, "on_each_pair's_order": {"agree": 4, "disagree": 0, "too_close_to_tell": 2}, "mean_difference": -12.0, "mean_absolute_difference_as_percent_of_the_mean_size": 6.3, "mean_absolute_difference_in_changes_between_members_as_percent_of_their_mean_size": 41.6}, "LC-ωPBE-D3(BJ) against ωB97M-V": {"on_each_member's_sign": {"agree": 4, "disagree": 0}, "on_each_pair's_order": {"agree": 4, "disagree": 0, "too_close_to_tell": 2}, "mean_difference": 3.18, "mean_absolute_difference_as_percent_of_the_mean_size": 1.7, "mean_absolute_difference_in_changes_between_members_as_percent_of_their_mean_size": 30.5}, "CCSD(T) against ωB97M-V": {"on_each_member's_sign": {"agree": 4, "disagree": 0}, "on_each_pair's_order": {"agree": 4, "disagree": 0, "too_close_to_tell": 2}, "mean_difference": 14.8, "mean_absolute_difference_as_percent_of_the_mean_size": 7.7, "mean_absolute_difference_in_changes_between_members_as_percent_of_their_mean_size": 8.1}, "ωB97M-V in C-PCM against ωB97M-V": {"on_each_member's_sign": {"agree": 4, "disagree": 0}, "on_each_pair's_order": {"agree": 4, "disagree": 0, "too_close_to_tell": 2}, "mean_difference": 11.3, "mean_absolute_difference_as_percent_of_the_mean_size": 5.9, "mean_absolute_difference_in_changes_between_members_as_percent_of_their_mean_size": 174.5}}}, {"quantity": "the path's highest free energy above the separate reactants at 25 °C, in kJ/mol", "methods_and_checks": ["Each cluster is a free molecule, whose name gives the bond that breaks after a dash, or as atoms 1 and 2 of its SMILES, and one step's rate isn't a film's etch rate. The functionals' values are def2-TZVPD single points by PySCF 2.15.1, in SMD water unless another continuum is named, on B3LYP-D4's structures, which a learned potential proposed, and with B3LYP-D4's vibrations. Any CCSD(T) is Psi4 1.11's DLPNO, with MP2's correction to the basis limit and ωB97M-V's solvation. The separate reactants are the cluster alone, and the etchant with its waters, each at 1 mol/L but for water, which is pure. Every method's barrier is along the path whose top is the lowest found by ωB97M-V, though it may start from a minimum beside that path, and every method's highest free energy is on that same path, which needn't be the lowest by the other methods. These calculations missed their check against measurements. ωB97M-V's barriers are 13 kJ/mol (17%) off on average for molecules in water, and order 49 of 53 clearly different pairs rightly, but its differences are about as far off as the measured ones are large. Against films' etch rates it's 27 kJ/mol (30%) off for Si, Ge and their compounds, and 44 (54%) too low for metals' oxides. It orders only 24 of 35 clear pairs of films rightly, and wrongly makes nitride faster than silica in dilute HF, and Ge slower than Si in H₂O₂."], "members": [{"member": "SiH₂(SiH₃)–SiH₃", "ωB97M-V": 187.7, "PBE0-D3(BJ)": 188.5, "r²SCAN-D4": 174.6, "LC-ωPBE-D3(BJ)": 191.7, "CCSD(T)": 202.4, "ωB97M-V in C-PCM": 191.1}, {"member": "SiH₂(GeH₃)–GeH₃", "ωB97M-V": 187.9, "PBE0-D3(BJ)": 186.6, "r²SCAN-D4": 174.1, "LC-ωPBE-D3(BJ)": 190.0, "CCSD(T)": 202.6, "ωB97M-V in C-PCM": 199.8}, {"member": "GeH₂(SiH₃)–SiH₃", "ωB97M-V": 195.7, "PBE0-D3(BJ)": 197.4, "r²SCAN-D4": 185.2, "LC-ωPBE-D3(BJ)": 200.2, "CCSD(T)": 210.1, "ωB97M-V in C-PCM": 205.4}, {"member": "GeH₂(GeH₃)–GeH₃", "ωB97M-V": 193.7, "PBE0-D3(BJ)": 193.9, "r²SCAN-D4": 183.1, "LC-ωPBE-D3(BJ)": 195.8, "CCSD(T)": 208.9, "ωB97M-V in C-PCM": 213.7}], "agreement": {"margin": 4.0, "all methods": {"on_each_member's_sign": {"agree": 4, "disagree": 0}, "on_each_pair's_order": {"agree": 4, "disagree": 1, "too_close_to_tell": 1}}, "PBE0-D3(BJ) against ωB97M-V": {"on_each_member's_sign": {"agree": 4, "disagree": 0}, "on_each_pair's_order": {"agree": 4, "disagree": 0, "too_close_to_tell": 2}, "mean_difference": 0.35, "mean_absolute_difference_as_percent_of_the_mean_size": 0.5, "mean_absolute_difference_in_changes_between_members_as_percent_of_their_mean_size": 32.2}, "r²SCAN-D4 against ωB97M-V": {"on_each_member's_sign": {"agree": 4, "disagree": 0}, "on_each_pair's_order": {"agree": 4, "disagree": 0, "too_close_to_tell": 2}, "mean_difference": -12.0, "mean_absolute_difference_as_percent_of_the_mean_size": 6.3, "mean_absolute_difference_in_changes_between_members_as_percent_of_their_mean_size": 41.6}, "LC-ωPBE-D3(BJ) against ωB97M-V": {"on_each_member's_sign": {"agree": 4, "disagree": 0}, "on_each_pair's_order": {"agree": 4, "disagree": 0, "too_close_to_tell": 2}, "mean_difference": 3.18, "mean_absolute_difference_as_percent_of_the_mean_size": 1.7, "mean_absolute_difference_in_changes_between_members_as_percent_of_their_mean_size": 30.5}, "CCSD(T) against ωB97M-V": {"on_each_member's_sign": {"agree": 4, "disagree": 0}, "on_each_pair's_order": {"agree": 4, "disagree": 0, "too_close_to_tell": 2}, "mean_difference": 14.8, "mean_absolute_difference_as_percent_of_the_mean_size": 7.7, "mean_absolute_difference_in_changes_between_members_as_percent_of_their_mean_size": 8.1}, "ωB97M-V in C-PCM against ωB97M-V": {"on_each_member's_sign": {"agree": 4, "disagree": 0}, "on_each_pair's_order": {"agree": 4, "disagree": 0, "too_close_to_tell": 2}, "mean_difference": 11.3, "mean_absolute_difference_as_percent_of_the_mean_size": 5.9, "mean_absolute_difference_in_changes_between_members_as_percent_of_their_mean_size": 174.5}}}, {"quantity": "the free energy of the whole reaction with the neutral reagent, between separate molecules with no explicit water at 25 °C, in kJ/mol", "methods_and_checks": ["Each cluster is a free molecule, whose name gives the bond that breaks after a dash, or as atoms 1 and 2 of its SMILES, and one step's rate isn't a film's etch rate. The functionals' values are def2-TZVPD single points by PySCF 2.15.1, in SMD water unless another continuum is named, on B3LYP-D4's structures, which a learned potential proposed, and with B3LYP-D4's vibrations. Any CCSD(T) is Psi4 1.11's DLPNO, with MP2's correction to the basis limit and ωB97M-V's solvation. The separate reactants are the cluster alone, and the etchant with its waters, each at 1 mol/L but for water, which is pure.", "Against eight measured equilibria, ωB97M-V's net reactions are 28 kJ/mol (109%) too favourable for the four in which HF replaces a borate's OH, and 6 (47%) off on average for the rest.", "Against the NBS tables (Wagman et al., J. Phys. Chem. Ref. Data 11, Suppl. 2, 1982), ωB97M-V in SMD hydrates a lone HF 14 kJ/mol (43%) too weakly, and a water 4 kJ/mol (16%) too strongly, which by itself makes the side with HF too high."], "members": [{"member": "SiH₂(SiH₃)–SiH₃", "ωB97M-V": -104.9, "PBE0-D3(BJ)": -81.4, "r²SCAN-D4": -97.3, "LC-ωPBE-D3(BJ)": -89.7, "CCSD(T)": -98.3, "ωB97M-V in C-PCM": -106.2}, {"member": "SiH₂(GeH₃)–GeH₃", "ωB97M-V": -91.7, "PBE0-D3(BJ)": -72.5, "r²SCAN-D4": -87.4, "LC-ωPBE-D3(BJ)": -81.4, "CCSD(T)": -86.2, "ωB97M-V in C-PCM": -91.9}, {"member": "GeH₂(SiH₃)–SiH₃", "ωB97M-V": -35.2, "PBE0-D3(BJ)": -17.0, "r²SCAN-D4": -30.0, "LC-ωPBE-D3(BJ)": -25.3, "CCSD(T)": -23.0, "ωB97M-V in C-PCM": -32.1}, {"member": "GeH₂(GeH₃)–GeH₃", "ωB97M-V": -25.9, "PBE0-D3(BJ)": -11.1, "r²SCAN-D4": -23.6, "LC-ωPBE-D3(BJ)": -20.6, "CCSD(T)": -14.6, "ωB97M-V in C-PCM": -20.6}], "agreement": {"margin": 4.0, "all methods": {"on_each_member's_sign": {"agree": 4, "disagree": 0}, "on_each_pair's_order": {"agree": 6, "disagree": 0}}, "PBE0-D3(BJ) against ωB97M-V": {"on_each_member's_sign": {"agree": 4, "disagree": 0}, "on_each_pair's_order": {"agree": 6, "disagree": 0}, "mean_difference": 18.9, "mean_absolute_difference_as_percent_of_the_mean_size": 29.4, "mean_absolute_difference_in_changes_between_members_as_percent_of_their_mean_size": 9.2}, "r²SCAN-D4 against ωB97M-V": {"on_each_member's_sign": {"agree": 4, "disagree": 0}, "on_each_pair's_order": {"agree": 6, "disagree": 0}, "mean_difference": 4.85, "mean_absolute_difference_as_percent_of_the_mean_size": 7.5, "mean_absolute_difference_in_changes_between_members_as_percent_of_their_mean_size": 5.7}, "LC-ωPBE-D3(BJ) against ωB97M-V": {"on_each_member's_sign": {"agree": 4, "disagree": 0}, "on_each_pair's_order": {"agree": 6, "disagree": 0}, "mean_difference": 10.2, "mean_absolute_difference_as_percent_of_the_mean_size": 15.8, "mean_absolute_difference_in_changes_between_members_as_percent_of_their_mean_size": 10.3}, "CCSD(T) against ωB97M-V": {"on_each_member's_sign": {"agree": 4, "disagree": 0}, "on_each_pair's_order": {"agree": 6, "disagree": 0}, "mean_difference": 8.9, "mean_absolute_difference_as_percent_of_the_mean_size": 13.8, "mean_absolute_difference_in_changes_between_members_as_percent_of_their_mean_size": 8.4}, "ωB97M-V in C-PCM against ωB97M-V": {"on_each_member's_sign": {"agree": 4, "disagree": 0}, "on_each_pair's_order": {"agree": 6, "disagree": 0}, "mean_difference": 1.72, "mean_absolute_difference_as_percent_of_the_mean_size": 3.8, "mean_absolute_difference_in_changes_between_members_as_percent_of_their_mean_size": 7.9}}}]}